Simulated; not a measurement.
{"formula": "ScRhTe", "space_group": "F-43m", "property": "band gap", "method": {"name": "HSE06, without phonons or spin–orbit coupling, but for the values that name the coupling", "program": "dft"}, "notes": ["The change that spin–orbit coupling makes to the gap is from HSE06 made self-consistent with it."], "structure": {"cell": {"a": 6.276}, "sites": [["Sc", "4a", 0, 0, 0], ["Rh", "4c", 0.25, 0.25, 0.25], ["Te", "4b", 0.5, 0.5, 0.5]], "relaxed_in": "r²SCAN", "starting_structure": "a calculated one from the Materials Project"}, "values": {"band_gap_eV": 0.99, "gap_type": "direct", "valence_top_at": "Γ", "conduction_bottom_at": "Γ", "least_direct_gap_eV": 0.99, "band_gap_with_spin_orbit_eV": 0.91, "least_direct_gap_with_spin_orbit_eV": 0.91}, "ground_state": {"method": "r²SCAN", "program": "dft", "energy_above_hull_meV_per_atom": 0, "band_gap_eV": 0.84, "band_gap_with_spin_orbit_eV": 0.77, "magnetic_order": "none"}, "notes_on_the_results": {"on_the_method": {"known_error": "In our tests on 13 compounds of Ru, Rh or Os without moments, to which it gave under 2.3 eV, HSE06's gap was always wider than the measured one, by 0.35 eV on average."}}, "run_times": {"this_property": ["HSE06 single point with band energies (3 atoms, 6×6×6 k-mesh, bands at 1 k-point): 11 s on 16 vCPUs (AMD EPYC).", "HSE06 single point (3 atoms, 6×6×6 k-mesh): 7 s on 16 vCPUs (AMD EPYC).", "HSE06 single point (3 atoms, 4×4×4 k-mesh): 5 s on 16 vCPUs (AMD EPYC).", "HSE06+SOC single point (3 atoms, 4×4×4 k-mesh): 16 s on 16 vCPUs (AMD EPYC).", "Together these used 10 vCPU-minutes."]}}